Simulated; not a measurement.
{"formula": "RbLi3Se2", "space_group": "C2/m", "property": "effective masses", "method": {"name": "r²SCAN without spin–orbit coupling or phonons, as the bare bands' conductivity masses, averaged over each edge's carriers at 300 K", "program": "The DFT code and BoltzTraP2 26.3.1", "known_error": "In our tests against HSE06 with spin–orbit coupling, r²SCAN's mean masses were 8% off for the electrons of 12 semiconductors and 13% off for the holes of nine, which were mostly too light."}, "notes": ["A carrier's mass is the harmonic mean over directions.", "The distance to the next band is the least at one k-point, among the states within 0.1 eV of the edge.", "Coordinates of k are in the reciprocal axes of the conventional cell.", "The remaining notes are on the crystal's structure and ground state.", "The gap in r²SCAN is typically 20 to 30% too narrow, by our tests."], "structure": {"cell": {"a": 16.7, "b": 4.345, "c": 8.515, "beta": 114.63}, "sites": [["Rb", "4i", 0.1309, 0, 0.0432], ["Li", "4i", 0.0623, 0, 0.394], ["Li", "4i", 0.3111, 0, 0.5411], ["Li", "4i", 0.4018, 0, 0.3626], ["Se", "4i", 0.1976, 0, 0.6659], ["Se", "4i", 0.477, 0, 0.7352]], "relaxed_in": "r²SCAN", "starting_structure": "a calculated one, made by putting other elements into a structure from the Materials Project or the Crystallography Open Database and relaxing it with the learned potential PET-OMat"}, "values": {"electron_mass_mₑ": 0.32, "electron_masses_by_direction_mₑ": {"at 17° from c": 0.28, "at 17° from the normal to the bc plane": 0.34, "along b": 0.36}, "electron_density_of_states_mass_mₑ": 0.31, "effective_density_of_conduction_states_at_300_K_per_cm3": 4.4e+18, "conduction_bottom_at": "Γ", "distance_to_the_next_conduction_band_eV": 1.02, "hole_mass_mₑ": 1.6, "hole_masses_by_direction_mₑ": {"at 6° from c": 0.69, "along b": 3.0, "at 6° from the normal to the bc plane": 8.9}, "hole_density_of_states_mass_mₑ": 5.3, "effective_density_of_valence_states_at_300_K_per_cm3": 3e+20, "valence_top_at": "near k = (0.3, 0.13, −0.03)", "distance_to_the_next_valence_band_eV": 0.08}, "ground_state": {"method": "r²SCAN", "program": "dft", "energy_above_hull_meV_per_atom": 38, "magnetic_order": "none"}, "notes_on_the_results": {"notes": ["The valence band comes within 0.02 eV of its top at Γ too."]}, "run_times": {"this_property": ["r²SCAN single point with band energies, 6 runs (12 atoms, 36 k-points): from 7 s (bands at 58 k-points) to 23 s (bands at 272 k-points) on 16 vCPUs (Intel Xeon), summing to 80 s.", "r²SCAN single point with band energies (12 atoms, 36 k-points, bands at 1 k-point): 8 s on 4 vCPUs (Intel Xeon).", "BoltzTraP2, band interpolation and Boltzmann transport (12 atoms, 6 bands, 698 irreducible k-points): 38 s on 4 vCPUs (AMD EPYC).", "Together these used 24 vCPU-minutes."]}}